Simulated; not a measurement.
{"formula": "MgCoSb", "space_group": "R-3m", "property": "magnetic moments under pressure", "method": {"name": "r²SCAN, from cells of slightly less and more volume with the shape and atoms relaxed, at 0 K", "program": "dft", "known_error": "In our tests of r²SCAN on three strongly magnetic metals, the net moment's fall with pressure was within 12% of the measured one in two of them, but three times too small in YFe₂, and in 29 crystals whose d ln m/d ln V was 1 or more, another meta-GGA found no magnetic order in half, and typically differed by a factor of two in the rest."}, "notes": ["The values leave out spin–orbit coupling.", "The remaining notes are on the crystal's structure and ground state.", "r²SCAN puts the magnetic metals Cr, Fe and Co too low in energy beside many of their compounds, so one that has been made can seem unstable, most of all where that element is among its competing phases.", "r²SCAN can give a metal moments that are too large, or that the real one lacks, and can choose the wrong order."], "caution": "The crystal's structure or ground state is in some doubt; see the notes after the results.", "values": {"log_moment_slope_with_log_volume": 2.83, "hydrostatic_bulk_modulus_GPa": 77.6}, "structure": {"cell": {"a": 4.318, "c": 20.074}, "sites": [["Mg", "6c", 0, 0, 0.2382], ["Co", "6c", 0, 0, 0.3699], ["Sb", "3a", 0, 0, 0], ["Sb", "3b", 0, 0, 0.5]], "relaxed_in": "r²SCAN", "starting_structure": "a calculated one from the Alexandria database"}, "ground_state": {"method": "r²SCAN", "program": "dft", "energy_above_hull_meV_per_atom": 165, "magnetic_order": "antiferromagnetic"}, "notes_on_the_results": {"notes": ["With 2% less and more volume (steps of 0.02 in ln V), and the shape and atoms relaxed, in the same magnetic order, the pressure changes by +1.63 and −1.47 GPa, which is a bulk modulus of 77.6 GPa. Each 1% of volume changes a by 0.32% and c by 0.36%.", "The integral of the spin density's size, which is 0.47 μB per atom, changes by −5.96% when squeezed and by +5.37% when stretched, so d ln m/d ln V is 2.83.", "The remaining notes are on the crystal's structure and ground state.", "Another structure of this formula, one from Alexandria in space group P4/nmm, lies 68 meV per atom below the crystal.", "In its magnetic order, a distortion strains the crystal by up to 0.3% and shifts atoms by up to 0.02 Å, which is averaged out in the structure that is given."]}, "run_times": {"this_property": ["r²SCAN relaxation in a fixed cell, 7 runs (12 atoms, 432 k-points, spin-polarised): from 16 s (1 step) to 65 s (3 steps) on 16 vCPUs, summing to 4.5 min."]}}